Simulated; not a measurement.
{"formula": "Ba3Ir4Sn4", "space_group": "I-43m", "property": "optical response and colour of a metal", "method": {"name": "r²SCAN", "program": "dft", "known_error": "In our tests on 21 metals, its reflectance near 633 nm missed the measured one by 4 percentage points in the median, but by 19 to 28 in copper, TiN and AuAl₂, and in an earlier test by 38 in VN."}, "notes": ["The spectrum is that of independent particles, without local fields or spin–orbit coupling. The free electrons' damping isn't calculated, but taken as 0.1 eV. The transitions between bands are smeared by 0.1 eV, and their lifetimes, which would smooth peaks and dips, are left out.", "A reflectance is a flat surface's at normal incidence, and the colour is that of its mirror reflection in daylight. They and ε are means over polarisations. The film is free-standing and has that mean ε, and the sunlight is AM1.5G. The sphere is far smaller than the wavelength, and a value for a range is a mean over photon energy. The dip is the lowest clear local minimum from 390 to 750 nm, and its place is only rough.", "The lowest plasmon is taken as the first energy at which ε₁ rises through zero with an ε₂ under 2, or under 5 if that zero is sharp. The strongest peak of energy loss can lie far higher. Over 8 eV ε₁ often grazes zero, so the plasmon can be many eV wide, and another zero could have counted. Its energy hasn't been tested against measurement."], "values": {"unscreened_plasma_energy_of_free_electrons_eV": 2.47, "lowest_plasmon_eV": 11.91, "interband_onset_eV": null, "reflectance_percent": {"450 nm": 43, "550 nm": 41, "633 nm": 48, "650 nm": 47}, "permittivity_at_633_nm": {"ε1": 4.9, "ε2": 17}, "dip_in_reflectance": {"wavelength_nm": 550, "reflectance_percent": 41}, "interband_ε2": {"0.5 eV": 41, "0.75 eV": 18, "1 eV": 8.1, "1.25 eV": 19, "1.5 eV": 17, "2 eV": 17, "3 eV": 14, "5 eV": 6.1}, "colour_CIELAB": {"L*": 72, "a*": 4, "b*": 0, "C*": 4}, "sunlight_absorbed_by_an_opaque_piece_percent": 53, "daylight_through_a_10_nm_film_percent": 32, "absorption_of_a_small_sphere_in_water_um2_per_um3": {"400 to 700 nm": 14, "700 to 1350 nm": 5.9}, "mean_interband_ε2_from_800_to_2500_nm": 18}, "structure": {"cell": {"a": 8.247}, "sites": [["Ba", "6b", 0, 0.5, 0.5], ["Ir", "8c", 0.1222, 0.1222, 0.1222], ["Sn", "8c", 0.3069, 0.3069, 0.3069]], "relaxed_in": "r²SCAN", "starting_structure": "a calculated one, made by putting other elements into a structure from the Materials Project or the Crystallography Open Database and relaxing it with the learned potential PET-OMat"}, "ground_state": {"method": "r²SCAN", "program": "dft", "energy_above_hull_meV_per_atom": 0, "magnetic_order": "none"}, "notes_on_the_results": {"notes": ["The mean ε₁ first rises through zero at 0.92 eV, but with an ε₂ of 11 that is too damped to count as a plasmon. The lowest zero that is sharp, or has little loss, is the plasmon at 11.91 eV.", "Up to 8 eV, the mean ε₂ of the transitions between bands has local peaks of 20 at 1.4 eV and 7.3 at 5.7 eV. It is already over 1 at 0.3 eV, the lowest energy that is looked at, so no onset is given. A clear window, in which it stays under 1 just above the plasmon, is looked for only where the plasmon lies under 5 eV.", "Between 0.5 and 5 eV, a small sphere of it in water absorbs with its most prominent peak at 0.93 eV, where its cross-section for each volume is 8.2 μm² per μm³ and ε is 0.47 + 11i. By 5 eV that cross-section has risen further, to 77. The sphere's plasmon needs ε₁ near −3.5 and a small ε₂."]}, "run_times": {"this_property": ["r²SCAN single point with independent-particle optics (11 atoms, 6×6×6 k-mesh, 191 bands, k·p interpolation between the k-points): 80 s on 4 vCPUs (AMD EPYC)."]}}